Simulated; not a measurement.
{"formula": "Rb5Ti2F12", "space_group": "P1", "property": "Bader charges", "method": {"name": "r²SCAN+U (U = 1.4 eV on Ti), with Bader's analysis of the density", "program": "our DFT code", "known_error": "In our tests on over 100 crystals, our DFT code's and VASP's mean charges of an element differed by 0.01 e in the median, and by about 0.3 e at most, in perchlorates, where our DFT code's match a calculation with all the electrons."}, "notes": ["Sites are numbered by element in the order of the structure's list, and are given only where an element's atoms differ by 0.05 e or more.", "A Bader charge is not an oxidation state: in a salt it's usually smaller, and in an alloy it also counts how the atoms share the space.", "Our own script averages the atoms' charges, and gives any maximum of the density on a bond between two like atoms of a non-metal or metalloid to those atoms.", "The remaining notes are on the crystal's structure and ground state.", "In our tests on five chlorides and bromides, the gap in r²SCAN with a U was up to 1.5 eV too narrow. We have tested no fluoride, whose gap may be several eV too narrow.", "r²SCAN+U can choose the wrong magnetic order, or give one to a crystal that really has none.", "A U can give moments to a compound with one d electron that really has none, as it does the metal SrVO₃, and VO₂, whose ions really pair."], "caution": "The crystal's structure or ground state is in some doubt; see the notes after the results.", "structure": {"cell": {"a": 6.247, "b": 7.352, "c": 8.674, "alpha": 84.7, "beta": 84.65, "gamma": 67.57}, "sites": [["Rb", "1a", 0, 0, 0], ["Rb", "1a", 0.0425, 0.844, 0.4348], ["Rb", "1a", 0.2952, 0.4072, 0.1056], ["Rb", "1a", 0.525, 0.815, 0.7427], ["Rb", "1a", 0.7632, 0.3937, 0.3853], ["Ti", "1a", 0.2196, 0.3602, 0.6549], ["Ti", "1a", 0.5373, 0.9013, 0.2096], ["F", "1a", 0.1414, 0.1523, 0.6018], ["F", "1a", 0.1322, 0.3013, 0.8595], ["F", "1a", 0.2824, 0.4332, 0.4468], ["F", "1a", 0.2738, 0.5751, 0.7254], ["F", "1a", 0.2023, 1.0916, 0.2353], ["F", "1a", 0.5305, 0.1986, 0.6656], ["F", "1a", 0.4114, 0.7155, 0.1343], ["F", "1a", 0.5225, 0.805, 0.4231], ["F", "1a", 0.5581, 0.9965, -0.0047], ["F", "1a", 0.6736, 0.0984, 0.2567], ["F", "1a", 0.9119, 0.539, 0.6251], ["F", "1a", 0.8685, 0.7053, 0.1884]], "relaxed_in": "r²SCAN+U (U = 1.4 eV on Ti)", "starting_structure": "a calculated one from the Alexandria database"}, "values": {"mean_charges_e": {"Rb": 0.92, "Ti": 2.38, "F": -0.78}, "charges_of_unlike_sites_e": {"Ti1": 2.58, "Ti2": 2.19, "F1": -0.74, "F2": -0.74, "F3": -0.74, "F4": -0.76, "F5": -0.83, "F6": -0.72, "F7": -0.83, "F8": -0.8, "F9": -0.8, "F10": -0.83, "F11": -0.75, "F12": -0.83}, "mean_basin_volumes_Å3": {"Rb": 25.9, "Ti": 7.2, "F": 16.4}}, "ground_state": {"method": "r²SCAN+U", "program": "our DFT code", "energy_above_hull_meV_per_atom": 35, "magnetic_order": "ferromagnetic", "kind_of_order_is_decided_in_this_method": false}, "notes_on_the_results": {"notes": ["The basins leave out 7% of the cell, where the density is under 0.001 electrons per bohr³.", "The remaining notes are on the crystal's structure and ground state.", "The crystal's relaxation moved far from the starting structure.", "The magnetic order is undecided, since the lowest states are too close to rank with confidence."]}, "run_times": {"this_property": ["Our DFT code, r²SCAN+U single point with Bader charges (19 atoms, 120 k-points, spin-polarised): 1.8 min on 16 vCPUs (Intel Xeon)."]}}